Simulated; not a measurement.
{"formula": "MgHgSn2P4", "space_group": "I-4", "property": "point defect", "of": {"defect": "O on P's site"}, "method": {"name": "HSE06 supercell at one k-point, with the atoms held where r²SCAN+rVV10 left them after a search in PBEsol, and corrected for its size", "program": "VASP 6.6.1, with our DFT code for the band gap and the permittivities, and pydefect 0.10.1 for the correction"}, "notes": ["Charges from +1 to −1 were calculated, in a supercell of 48 atoms whose images lie 10.9 Å apart. There, at one mean-value k-point, away from Γ, VASP relaxed nine defect structures with PBEsol, and then, with r²SCAN+rVV10, the best at each charge that the defect held. A relaxation stops, often at its first step in the second functional, once it is predicted to gain under 4 meV more in the first or 8 meV in the second, and that gain is counted. One that runs out of steps may have up to 50 meV left. The size correction (after Kumagai and Oba) uses a static permittivity of 13.6 to 13.9 by axis.", "Only the nearest neighbours are listed, so longer bonds may be left out.", "The remaining notes are on the crystal's structure and ground state.", "Without spin–orbit coupling, a narrow gap in r²SCAN+rVV10 of a compound of Sb, Te, Hg or Tl can be too wide as well as too narrow."], "caution": "Some of these results are doubtful; see the notes after them.", "values": {"host_band_gap_eV": 1.35, "stable_charges": null, "transition_levels": [{"charges": "+1/-1", "above_valence_band_eV": null, "below_conduction_band_eV": null}]}, "structure": {"cell": {"a": 5.889, "c": 11.505}, "sites": [["Mg", "2a", 0, 0, 0], ["Hg", "2c", 0, 0.5, 0.25], ["Sn", "2b", 0, 0, 0.5], ["Sn", "2d", 0, 0.5, 0.75], ["P", "8g", 0.2457, 0.2527, 0.6237]], "relaxed_in": "r²SCAN+rVV10", "starting_structure": "a calculated one from the Open Quantum Materials Database"}, "ground_state": {"method": "r²SCAN+rVV10", "program": "our DFT code", "energy_above_hull_meV_per_atom": 43, "magnetic_order": "none"}, "notes_on_the_results": {"notes": ["VASP then ran HSE06 on four of the defect's structures and on the perfect cell, with the atoms held. Those are the states that were stable in r²SCAN or might become so, and the hybrid hasn't tested any other charge. The valence-band top is the perfect cell's highest level, moved by r²SCAN's step from its k-point to the true top, and the gap of 1.3 eV is HSE06's by our DFT code. These values leave out spin–orbit coupling, which narrows the ground state's gap by 0.02 eV.", "As the Fermi level rises through the gap, the defect's charge seems to go from +1 to −1. (+1/−1) isn't settled: at a charge of 0, the study in r²SCAN, with self-interaction taken out, traps its electron, and the hybrid binds it less than that study does, and by under 0.6 eV if at all, on a structure from that study. Whatever that state's energy, the charges +1 and −1 cross 1.15 eV above the valence-band top and 0.20 eV below the conduction-band bottom, so the donor level is at least that deep. The charge of −1 may not be stable at all, since the state at a charge of 0 may lie lower.", "Counting from the valence-band top, the study from r²SCAN+rVV10's energies, in the same gap, has (+1/0) at 1.03 eV; (0/−1) at 1.06 eV. That study's energy at a charge of 0 isn't plain r²SCAN's, whose self-interaction tends to spread a carrier. The trapped electron's energy is taken from its orbital, as calculated in the same structure without that carrier. Not all of that study's levels are settled.", "At a charge of +1, it has 1 Mg at 2.04 Å and 2 Sn at 2.15 Å, where P had 2 Sn at 2.52 Å, 1 Mg at 2.53 Å and 1 Hg at 2.56 Å (of which 1 Hg is now 3.66 Å away), and lies 0.6 Å off the site. At a charge of −1, it has 1 Mg at 1.93 Å, 1 Sn at 1.98 Å and 1 Hg at 2.66 Å, where P had 2 Sn at 2.52 Å, 1 Mg at 2.53 Å and 1 Hg at 2.56 Å (of which 1 Sn is now 3.03 Å away), and lies 0.9 Å off the site.", "With self-interaction taken out, the study in r²SCAN traps an electron 0.32 eV from the conduction-band bottom, at a charge of 0. Methods can differ by half an eV or more on such a carrier, even on one structure.", "These further numbers aren't settled. A state at a charge of 0 isn't counted, since a carrier is bound less than in r²SCAN with its self-interaction taken out. If it is counted, then by HSE06's own states, at +1, 0 and −1, the metastable (+1/0) lies 0.12 eV below the conduction-band bottom."], "on_the_method": {"known_error": "Twenty donors' levels were 0.13 eV from measured ones on average, but the eight deeper than 0.1 eV were 0.3 off and the worst 1.2."}}, "run_times": {"this_property": ["Our DFT code, r²SCAN single point, 2 runs (8 atoms): 6 s (4×4×4 k-mesh) and 10 s (200 k-points) on 4 vCPUs (AMD EPYC).", "Our DFT code, r²SCAN single point with band energies, 2 runs (8 atoms, 4×4×4 k-mesh): 6 s (bands at 18 k-points) and 11 s (bands at 62 k-points) on 4 vCPUs (AMD EPYC).", "Our DFT code, HSE06 single point with band energies (8 atoms, 75 k-points, bands at 2 k-points): 27 s on 16 vCPUs (AMD EPYC 9R45).", "Our DFT code, r²SCAN single point with band energies (8 atoms, 5×5×5 k-mesh, bands at 4 k-points): 28 s on 4 vCPUs (AMD EPYC 7R43).", "Our DFT code, r²SCAN DFPT Γ-point phonons, permittivity and Born charges with their ground state (8 atoms, 128 k-points, 9×9×9 k-mesh for the density and further k-points of its own for the field's response): 85 s on 16 vCPUs (Intel Xeon).", "pydefect, finite-size charge corrections, 13 runs: 2 to 3 s each on 4 vCPUs (AMD EPYC), summing to 32 s.", "Its runs, timed or not, include those on the perfect crystal, and the semilocal search for the defect's structures."]}}